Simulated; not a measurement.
{"formula": "Y5NbN6", "space_group": "C2/m", "property": "orbital make-up of the electronic states", "method": {"name": "r²SCAN, with Löwdin's projections of the states", "program": "our DFT code", "known_error": "In our tests on 61 crystals, our DFT code and VASP agreed within 0.05 eV on a centre and 1 point on a share nine times in ten, but another choice of orbitals often changes a share by 10 to 60% of itself, and typically moves a centre by 0.1 eV, or by 0.3 for an early metal's d and 0.7 for a metal's p."}, "notes": ["Our DFT code projects the states on free atoms' orbitals, made orthogonal by Löwdin's method, and our own script averages over energy, so counts and shares are approximate.", "A shell's centre is the mean energy of the middle 80% of its filled states, over all its element's atoms, and its marks are the means around their 10% and 90% points. Its count includes its share of the bonds, so a formally empty shell has one too.", "What a shell has below the lowest energy that is counted, as in the 2s bands of N, O and F, is left out, so its count can be short.", "Energies are from the Fermi level, and states are counted down to −12 eV. A shell may have gaps between its marks, so its centre is a mean and needn't be a level. Weight in a distant band can pull a mark far out, and the centre too.", "Densities of states are of both spins, and are converged to about 5%, except beside narrow peaks and in dips. Those at the Fermi level are averaged over about 0.1 eV, so beside a steep edge they take in its tail.", "The rest of the states lies in shells that aren't named, such as most elements' outer s, or in no orbital, as between the atoms. Most metals' empty p shells aren't projected on, so their neighbours' counts and shares take in part of that weight.", "The d shell of Y is wide enough to take in part of the neighbours' states, so its weight in the filled states and at the Fermi level can be too high."], "structure": {"cell": {"a": 5.866, "b": 10.145, "c": 5.861, "beta": 109.49}, "sites": [["Y", "2a", 0, 0, 0], ["Y", "4g", 0, 0.3342, 0], ["Y", "4h", 0, 0.1666, 0.5], ["Nb", "2d", 0, 0.5, 0.5], ["N", "4i", 0.2655, 0, 0.7397], ["N", "8j", 0.2357, 0.3434, 0.7366]], "relaxed_in": "r²SCAN", "starting_structure": "a calculated one from the Alexandria database"}, "values": {"filled_shells": {"Y 4d": {"electrons_per_atom": 1.5, "centre_eV": -3.77, "lower_mark_eV": -5.4, "upper_mark_eV": -1.2}, "Nb 4d": {"electrons_per_atom": 3.1, "centre_eV": -4.14, "lower_mark_eV": -5.4, "upper_mark_eV": -0.7}, "N 2p": {"electrons_per_atom": 4.1, "centre_eV": -3.9, "lower_mark_eV": -5.3, "upper_mark_eV": -2.7}}, "states_at_the_fermi_level_per_eV_per_atom": 0.23, "mean_states_per_eV_per_atom_in_ranges_from_the_fermi_level": {"−1.5 to 0 eV": 0.11, "−0.3 to 0 eV": 0.2, "0 to 0.3 eV": 0.29, "0 to 1.5 eV": 0.28}, "shares_at_the_fermi_level_percent": {"Y 4d": 42, "Nb 4d": 34, "N 2p": 20, "the rest": 3}, "states_at_the_fermi_level_per_eV_per_atom_of_its_element": {"Y 4d": 0.23, "Nb 4d": 0.94, "N 2p": 0.094}}, "ground_state": {"method": "r²SCAN", "program": "our DFT code", "energy_above_hull_meV_per_atom": 45, "magnetic_order": "none"}, "notes_on_the_results": {"notes": ["Within 1.5 eV of the Fermi level the density of states, per eV and atom and averaged over about 0.1 eV, is highest (0.43) at +0.60 eV. It stays above half of that from −0.08 to +0.93 eV. Within 1.5 eV of the Fermi level it is lowest (0.018) at the lower end of that range."]}, "run_times": {"this_property": ["Our DFT code, r²SCAN single point with density of states (12 atoms, 448 k-points, 2,352-point k-mesh for the density of states): 78 s on 16 vCPUs (Intel Xeon)."]}}